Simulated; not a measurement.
{"formula": "Mg2Pt5Au", "space_group": "Pbam", "property": "Mössbauer parameters", "of": {"nucleus": "197Au"}, "method": {"name": "r²SCAN", "program": "dft", "known_error": "Those of linear gold(I) were 11 to 38% too small, and those of square-planar gold(III) up to 1.9 mm/s off, most of all where the measured one is near zero."}, "notes": ["Spin–orbit coupling is left out, which can move the gradients at and beside Pt and Au. In our tests it moved some heavy elements' by next to nothing, and Bi's in Bi₂Se₃ by over half."], "structure": {"cell": {"a": 5.588, "b": 11.172, "c": 3.966}, "sites": [["Mg", "4g", 0.2499, 0.1256, 0], ["Pt", "2b", 0, 0, 0.5], ["Pt", "4g", 0.2556, 0.3718, 0], ["Pt", "4h", -0.0071, 0.7515, 0.5], ["Au", "2d", 0, 0.5, 0.5]], "relaxed_in": "r²SCAN", "starting_structure": "a guess, made by putting other elements into another crystal's structure, and relaxing or resizing it with learned potentials"}, "values": {"sites": {"Au": {"isomer_shift_mm_per_s": null, "quadrupole_splitting_mm_per_s": -1.32, "Vzz_1e21_V_per_m2": -12.4, "asymmetry": 0.08, "Vzz_axis": "at 43° to its shortest bond (to Pt)"}}}, "ground_state": {"method": "r²SCAN", "program": "dft", "energy_above_hull_meV_per_atom": 21, "magnetic_order": "none"}, "notes_on_the_results": {"notes": ["The parameters are for atoms at rest. Velocities are for the γ ray of 77.3 keV. The splitting has the sign of eQVzz, for the ground level's tabulated quadrupole moment Q of +547 mb (Stone, IAEA, INDC(NDS)-0833, 2021).", "At Au the isomer shift comes out as +1.82 mm/s.", "By Löwdin's projections in the DFT code, Au's d orbitals hold 9.69 electrons, and dxy + dx²−y² − (dxz + dyz)/2 − dz² is +0.05, with z along the axis of Vzz. These counts move charge from anions to cations, so they compare only between sites with like neighbours, and to about 0.03 electron. A positive imbalance makes Vzz more positive, but uneven p orbitals, which aren't counted, often outweigh it.", "The isomer shift is against a source in Pt, from the density at the nucleus by a straight line that is fitted to the measured shifts of 12 sites. It misses those by nearly a fifth of their range, so the shift isn't given as a value."]}, "run_times": {"this_property": ["r²SCAN single point with electric field gradients (16 atoms, 704 k-points): 1.8 min on 4 vCPUs (Intel Xeon).", "r²SCAN single point with electric field gradients on a coarser k-mesh as a check (16 atoms, 378 k-points): 1.8 min on 4 vCPUs (Intel Xeon).", "r²SCAN single point (16 atoms, 378 k-points): 15 s on 16 vCPUs (AMD EPYC).", "Together these used 18 vCPU-minutes."]}}